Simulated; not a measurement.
{"formula": "Fe4Ni3Pt4", "space_group": "Immm", "property": "Bader charges", "method": {"name": "r²SCAN, with Bader's analysis of the density", "program": "our DFT code", "known_error": "In our tests on over 100 crystals, our DFT code's and VASP's mean charges of an element differed by 0.01 e in the median, and by about 0.3 e at most, in perchlorates, where our DFT code's match a calculation with all the electrons."}, "notes": ["Sites are numbered by element in the order of the structure's list, and are given only where an element's atoms differ by 0.05 e or more.", "A Bader charge is not an oxidation state: in a salt it's usually smaller, and in an alloy it also counts how the atoms share the space.", "Our own script averages the atoms' charges, and gives any maximum of the density on a bond between two like atoms of a non-metal or metalloid to those atoms.", "Electrons between the atoms, as in an electride, count as an atom's unless the density has a maximum there.", "The values leave out spin–orbit coupling.", "The remaining notes are on the crystal's structure and ground state.", "r²SCAN puts the magnetic metals Cr, Fe and Co too low in energy beside many of their compounds, so one that has been made can seem unstable, most of all where that element is among its competing phases.", "r²SCAN can give a metal moments that are too large, or that the real one lacks, and can choose the wrong order."], "structure": {"cell": {"a": 2.72, "b": 3.531, "c": 29.827}, "sites": [["Fe", "4i", 0, 0, 0.093], ["Fe", "4i", 0, 0, 0.2738], ["Ni", "2a", 0, 0, 0], ["Ni", "4i", 0, 0, 0.3663], ["Pt", "4i", 0, 0, 0.1811], ["Pt", "4i", 0, 0, 0.4538]], "relaxed_in": "r²SCAN", "starting_structure": "a calculated one from the Alexandria database"}, "values": {"mean_charges_e": {"Fe": 0.63, "Ni": 0.16, "Pt": -0.75}, "charges_of_unlike_sites_e": {"Fe1": 0.72, "Fe2": 0.54, "Ni1": 0.35, "Ni2": 0.06, "Pt1": -0.82, "Pt2": -0.68}, "mean_basin_volumes_Å3": {"Fe": 10.4, "Ni": 10.7, "Pt": 17.4}}, "ground_state": {"method": "r²SCAN", "program": "our DFT code", "energy_above_hull_meV_per_atom": 67, "magnetic_order": "ferromagnetic"}, "run_times": {"this_property": ["Our DFT code, r²SCAN single point with Bader charges (11 atoms, 648 k-points, spin-polarised): 72 s on 16 vCPUs (AMD EPYC)."]}}